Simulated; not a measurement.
{"material": "amorphous Be₀.₈Ta₀.₂O₁.₃ on GaN", "family": "amorphous insulators on GaN and silicon carbide", "design": {"channel": "GaN", "host": "Be", "guest": "Ta", "share": 0.2, "nitrogen": 0}, "what": "one cell of amorphous Be₀.₈Ta₀.₂O₁.₃", "formula": "Be48Ta12O78", "method": "Quenched from the melt with the learned potential PET-MAD, which also gave the vibrations, and relaxed with its cell in r²SCAN (our DFT code). The gap with vibrations is from one snapshot, so its difference from the gap at rest is noisy. A gap is at Γ. It passes over one filled level for every 20 anions, and up to as many empty ones that are spread over fewer than ten atoms. The optical permittivity is from r²SCAN in VASP.", "check_against_measurements": {"summary": "Barriers for holes were compared with 18 photoemission values from three groups, mostly of simple oxides on GaN. A change of insulator within one group's values was 0.63 eV off, against 1.03 eV for predicting no change, but among the metal oxides alone it was hardly better than predicting no change. Barriers for electrons failed the same check (1.6 eV off, no better than no change), and oxynitrides, the interface's own dipole and the other properties are unchecked.", "properties": {"barrier for holes": {"bar": "missed, with an error in a change of 0.63 eV, where 0.5 was allowed and predicting no change gives 1.03", "least_change_taken_as_resolved": "0.65 eV"}}, "failed": {"barrier for electrons": "an error in a change of 1.63 eV, against a bar of 0.50 and 1.60 for predicting no change"}}, "known_limit": "Against 12 measured cases on GaN and SiC, ten of this method's conduction edges were within about 0.8 eV, as often high as low. MgO's was about 3 eV too low, and that of an oxide of Al and Ti 1.5 eV too high. So a change in the barrier for electrons between insulators was no better than predicting none.", "caveats": ["By our own rule, a cell is partly crystallised if its cations' strongest Bragg peak is over half a perfect crystal's. Glassy ones have 0.15 to 0.4 of it, and some lie between.", "The hybrid's gaps of these glasses can miss those of real films by about 2 eV either way. Silica's is 9.9 eV against a measured 8.9 (Afanas'ev and Stesmans, 2000), and MgO's barriers on GaN are 2.3 eV for holes and 0.1 for electrons, against a measured 1.2 and 2.8 (Supardan and colleagues, 2019)."], "quench_ps": 14.4, "partly_crystallised": false, "density_g_cm3": 4.353, "optical_permittivity_zz": 3.101, "gap_ev": {"r2scan": 4.252, "hse06": 5.383, "dielectric_dependent_pbe0": 6.858, "dielectric_dependent_pbe0_with_vibrations": 6.361}, "cations": {"Be": {"anions_around": 3.625, "median_bond_angstrom": 1.607}, "Ta": {"anions_around": 5.417, "median_bond_angstrom": 1.943}}, "largest_force_left_ev_angstrom": 0.047, "structure_from_learned_potential": {"lattice_angstrom": [[11.387, 0.0, 0.0], [0.0, 11.387, 0.0], [0.0, 0.0, 11.387]], "sites_fractional": [["O", 0.7176, 0.2628, 0.2129], ["Be", 0.5365, 0.8041, 0.391], ["O", 0.6036, 0.9138, 0.0098], ["O", 0.3561, 0.8241, 0.5231], ["Be", 0.6561, 0.3763, 0.3109], ["O", 0.9225, 0.9869, 0.6547], ["Be", 0.2691, 0.1789, 0.6238], ["Be", 0.0006, 0.4361, 0.4561], ["Ta", 0.8735, 0.4605, 0.1903], ["O", 0.3801, 0.7499, 0.7496], ["Be", 0.8542, 0.7611, 0.9619], ["O", 0.3262, 0.0896, 0.2977], ["O", 0.5902, 0.7306, 0.8578], ["O", 0.2739, 0.4401, 0.9655], ["Ta", 0.9099, 0.0407, 0.4831], ["O", 0.8189, 0.6573, 0.87], ["Be", 0.8441, 0.7652, 0.4963], ["Ta", 0.3914, 0.1436, 0.155], ["Be", 0.0587, 0.7372, 0.8607], ["O", 0.4958, 0.6742, 0.3732], ["Be", 0.0109, 0.8839, 0.678], ["O", 0.9324, 0.5502, 0.6934], ["Be", 0.0905, 0.218, 0.4621], ["O", 0.8948, 0.1362, 0.1138], ["Ta", 0.1248, 0.4937, 0.0177], ["O", 0.3692, 0.9901, 0.0793], ["O", 0.7892, 0.3777, 0.6153], ["O", 0.4787, 0.0132, 0.8652], ["Be", 0.6976, 0.1907, 0.8517], ["O", 0.1763, 0.6315, 0.0911], ["O", 0.3408, 0.7687, 0.199], ["O", 0.3035, 0.4297, 0.3726], ["Be", 0.8586, 0.2108, 0.2249], ["Ta", 0.3233, 0.9558, 0.4122], ["O", 0.6784, 0.5427, 0.4852], ["Be", 0.2375, 0.5415, 0.4538], ["O", 0.9674, 0.5466, 0.0967], ["Be", 0.7003, 0.1856, 0.4501], ["Be", 0.8786, 0.0814, 0.7611], ["O", 0.6492, 0.0934, 0.3675], ["Be", 0.6403, 0.824, 0.1188], ["Be", 0.1237, 0.3696, 0.5842], ["O", 0.5498, 0.7212, 0.1243], ["Be", 0.9925, 0.6612, 0.6353], ["Be", 0.9095, 0.5544, 0.8396], ["Be", 0.8059, 0.4701, 0.7122], ["O", 0.2122, 0.2717, 0.5379], ["O", 0.002, 0.7263, 0.2709], ["O", 0.2037, 0.6129, 0.3294], ["O", 0.6917, 0.8942, 0.2421], ["O", 0.7988, 0.7004, 0.3654], ["Be", 0.567, 0.5546, 0.3914], ["O", 0.9881, 0.3084, 0.5102], ["O", 0.7987, 0.858, 0.854], ["O", 0.9506, 0.3196, 0.2277], ["Be", 0.6855, 0.31, 0.0789], ["O", 0.9888, 0.791, 0.968], ["Be", 0.3135, 0.859, 0.0885], ["Be", 0.7065, 0.4081, 0.5204], ["Be", 0.935, 0.0467, 0.2002], ["Be", 0.448, 0.6788, 0.2108], ["Be", 0.0665, 0.519, 0.7371], ["O", 0.1222, 0.4748, 0.4957], ["Be", 0.6413, 0.1538, 0.2492], ["O", 0.6348, 0.8632, 0.4608], ["O", 0.8719, 0.8938, 0.4217], ["O", 0.3662, 0.2116, 0.7114], ["O", 0.0522, 0.5715, 0.8758], ["O", 0.0693, 0.0822, 0.4989], ["O", 0.7799, 0.4167, 0.0626], ["O", 0.1896, 0.77, 0.8283], ["O", 0.9256, 0.517, 0.3719], ["Be", 0.9731, 0.6512, 0.3864], ["Be", 0.6403, 0.817, 0.5866], ["O", 0.154, 0.1337, 0.7159], ["O", 0.5475, 0.1223, 0.1615], ["O", 0.7661, 0.7512, 0.6184], ["Ta", 0.6519, 0.9232, 0.846], ["O", 0.3145, 0.6194, 0.5443], ["Be", 0.248, 0.5004, 0.2557], ["O", 0.5356, 0.4385, 0.333], ["O", 0.4731, 0.9185, 0.3446], ["O", 0.9684, 0.7043, 0.5094], ["O", 0.2861, 0.0537, 0.5454], ["O", 0.8511, 0.43, 0.8399], ["O", 0.7352, 0.0697, 0.8036], ["O", 0.5453, 0.6962, 0.6017], ["O", 0.7896, 0.7618, 0.0944], ["O", 0.1686, 0.8635, 0.101], ["O", 0.6851, 0.3145, 0.429], ["O", 0.5862, 0.8837, 0.7], ["Be", 0.8372, 0.7588, 0.7529], ["O", 0.6893, 0.5527, 0.7228], ["Be", 0.2365, 0.3203, 0.411], ["O", 0.9743, 0.7686, 0.7367], ["Be", 0.5058, 0.7044, 0.9884], ["Be", 0.4138, 0.4136, 0.2891], ["Ta", 0.8405, 0.8132, 0.2429], ["O", 0.9036, 0.1061, 0.3213], ["O", 0.7329, 0.4971, 0.274], ["O", 0.8014, 0.1536, 0.535], ["Be", 0.4602, 0.9348, 0.9887], ["O", 0.5813, 0.2461, 0.8233], ["O", 0.1001, 0.3815, 0.7197], ["O", 0.1402, 0.8895, 0.629], ["O", 0.7673, 0.2365, 0.9581], ["O", 0.3845, 0.5328, 0.1914], ["Ta", 0.2427, 0.7456, 0.6505], ["Be", 0.808, 0.3677, 0.9407], ["O", 0.1308, 0.6262, 0.665], ["Be", 0.0391, 0.8665, 0.0633], ["O", 0.1947, 0.8755, 0.3492], ["Be", 0.428, 0.6925, 0.5129], ["O", 0.9587, 0.1085, 0.8846], ["Be", 0.8793, 0.154, 0.9856], ["Be", 0.6875, 0.633, 0.8299], ["Be", 0.1574, 0.0279, 0.6032], ["O", 0.9157, 0.2158, 0.7131], ["O", 0.1542, 0.4227, 0.1788], ["O", 0.4714, 0.5707, 0.9742], ["Be", 0.6225, 0.9588, 0.36], ["Be", 0.8747, 0.2757, 0.5932], ["Ta", 0.0536, 0.238, 0.8048], ["O", 0.3654, 0.2135, 0.9876], ["Be", 0.665, 0.6209, 0.6082], ["O", 0.3852, 0.3109, 0.1941], ["Be", 0.7803, 0.5656, 0.3853], ["Ta", 0.4226, 0.4398, 0.05], ["Ta", 0.441, 0.1731, 0.8459], ["O", 0.5624, 0.3557, 0.0464], ["Be", 0.316, 0.7737, 0.8685], ["Be", 0.0898, 0.3226, 0.2404], ["O", 0.9545, 0.9203, 0.1672], ["Ta", 0.176, 0.7455, 0.231], ["Be", 0.517, 0.7524, 0.7301], ["O", 0.0627, 0.3282, 0.9477], ["O", 0.1417, 0.2558, 0.3394], ["O", 0.3915, 0.8069, 0.974]]}, "structure_after_r2scan": {"lattice_angstrom": [[11.503, 0.046, 0.107], [0.046, 11.436, -0.061], [0.107, -0.061, 11.17]], "sites_fractional": [["O", 0.7142, 0.2631, 0.2143], ["Be", 0.5372, 0.8035, 0.3929], ["O", 0.6005, 0.9142, 0.0137], ["O", 0.357, 0.8208, 0.5236], ["Be", 0.6542, 0.3728, 0.3119], ["O", 0.9261, 0.9876, 0.6569], ["Be", 0.2672, 0.177, 0.6212], ["Be", 0.9995, 0.4367, 0.4583], ["Ta", 0.8753, 0.4623, 0.192], ["O", 0.3812, 0.7508, 0.7504], ["Be", 0.8555, 0.7619, 0.9634], ["O", 0.3326, 0.0921, 0.304], ["O", 0.5922, 0.7312, 0.86], ["O", 0.2759, 0.4424, 0.9614], ["Ta", 0.9098, 0.0416, 0.4842], ["O", 0.8207, 0.6586, 0.8704], ["Be", 0.8472, 0.7699, 0.5004], ["Ta", 0.3927, 0.1456, 0.1562], ["Be", 0.0597, 0.7378, 0.8617], ["O", 0.4973, 0.6733, 0.3728], ["Be", 0.0133, 0.8846, 0.6792], ["O", 0.9352, 0.5531, 0.6898], ["Be", 0.091, 0.2138, 0.4553], ["O", 0.884, 0.1326, 0.1129], ["Ta", 0.1262, 0.4919, 0.0137], ["O", 0.366, 0.9927, 0.0803], ["O", 0.795, 0.3809, 0.6104], ["O", 0.4818, 0.0147, 0.8663], ["Be", 0.6981, 0.192, 0.8472], ["O", 0.175, 0.6315, 0.0909], ["O", 0.3391, 0.7681, 0.1997], ["O", 0.301, 0.4278, 0.3722], ["Be", 0.8558, 0.2125, 0.2252], ["Ta", 0.325, 0.9529, 0.4105], ["O", 0.6731, 0.5384, 0.4872], ["Be", 0.2364, 0.5389, 0.4567], ["O", 0.9676, 0.5463, 0.0947], ["Be", 0.6973, 0.1828, 0.4538], ["Be", 0.8809, 0.0825, 0.762], ["O", 0.6481, 0.0915, 0.3688], ["Be", 0.638, 0.8244, 0.1221], ["Be", 0.1221, 0.3652, 0.5799], ["O", 0.5494, 0.7218, 0.1257], ["Be", 0.9952, 0.6651, 0.6349], ["Be", 0.9122, 0.5563, 0.8394], ["Be", 0.8114, 0.4729, 0.7097], ["O", 0.2111, 0.2677, 0.5318], ["O", 0.0016, 0.7266, 0.2698], ["O", 0.2022, 0.6124, 0.3321], ["O", 0.6917, 0.8932, 0.2427], ["O", 0.7989, 0.6997, 0.3695], ["Be", 0.5683, 0.5533, 0.3862], ["O", 0.9901, 0.3062, 0.5063], ["O", 0.7994, 0.8598, 0.8608], ["O", 0.9489, 0.3188, 0.2244], ["Be", 0.6851, 0.3136, 0.0792], ["O", 0.9893, 0.7902, 0.9714], ["Be", 0.3119, 0.8617, 0.0908], ["Be", 0.705, 0.4048, 0.5218], ["Be", 0.9285, 0.0467, 0.2001], ["Be", 0.4472, 0.6811, 0.2124], ["Be", 0.0674, 0.5195, 0.7314], ["O", 0.12, 0.4737, 0.4967], ["Be", 0.6398, 0.1526, 0.2488], ["O", 0.6332, 0.8619, 0.4633], ["O", 0.87, 0.8961, 0.4209], ["O", 0.3656, 0.2082, 0.7065], ["O", 0.053, 0.5709, 0.8738], ["O", 0.0689, 0.0805, 0.4951], ["O", 0.7803, 0.4176, 0.065], ["O", 0.1907, 0.7691, 0.8314], ["O", 0.9255, 0.5177, 0.3742], ["Be", 0.973, 0.6517, 0.3859], ["Be", 0.6473, 0.8157, 0.5896], ["O", 0.1519, 0.1351, 0.7149], ["O", 0.5475, 0.1233, 0.1596], ["O", 0.774, 0.7664, 0.6238], ["Ta", 0.6536, 0.9241, 0.8487], ["O", 0.3174, 0.6162, 0.5456], ["Be", 0.246, 0.4987, 0.2561], ["O", 0.5344, 0.4377, 0.3299], ["O", 0.4757, 0.9158, 0.3424], ["O", 0.9712, 0.7096, 0.5087], ["O", 0.2842, 0.051, 0.5456], ["O", 0.8566, 0.4317, 0.8391], ["O", 0.7382, 0.0692, 0.8049], ["O", 0.5458, 0.6935, 0.6046], ["O", 0.7895, 0.7586, 0.0955], ["O", 0.1685, 0.8639, 0.102], ["O", 0.6769, 0.3107, 0.4334], ["O", 0.5861, 0.8831, 0.7026], ["Be", 0.8395, 0.7651, 0.7529], ["O", 0.691, 0.551, 0.7254], ["Be", 0.2383, 0.3134, 0.402], ["O", 0.9768, 0.771, 0.7393], ["Be", 0.5066, 0.7049, 0.9882], ["Be", 0.4131, 0.415, 0.2882], ["Ta", 0.84, 0.8118, 0.2443], ["O", 0.9021, 0.1104, 0.3224], ["O", 0.7327, 0.4962, 0.2784], ["O", 0.8001, 0.1543, 0.537], ["Be", 0.4589, 0.9361, 0.9894], ["O", 0.5829, 0.2442, 0.8144], ["O", 0.0984, 0.381, 0.7177], ["O", 0.1416, 0.8897, 0.6302], ["O", 0.7658, 0.2402, 0.9547], ["O", 0.3828, 0.5321, 0.191], ["Ta", 0.2443, 0.7459, 0.6521], ["Be", 0.8085, 0.3699, 0.9396], ["O", 0.1313, 0.6291, 0.663], ["Be", 0.0399, 0.8671, 0.0661], ["O", 0.1965, 0.8762, 0.3508], ["Be", 0.4287, 0.6898, 0.5132], ["O", 0.9587, 0.11, 0.8851], ["Be", 0.8726, 0.1531, 0.9833], ["Be", 0.691, 0.6348, 0.8326], ["Be", 0.1556, 0.0264, 0.6002], ["O", 0.9152, 0.2164, 0.7124], ["O", 0.1521, 0.4242, 0.1789], ["O", 0.4714, 0.5719, 0.9713], ["Be", 0.6218, 0.9573, 0.3614], ["Be", 0.8765, 0.2756, 0.5913], ["Ta", 0.0511, 0.2394, 0.8048], ["O", 0.3696, 0.2162, 0.9848], ["Be", 0.6461, 0.6032, 0.6115], ["O", 0.3852, 0.3119, 0.193], ["Be", 0.7788, 0.5662, 0.3898], ["Ta", 0.4238, 0.4409, 0.0463], ["Ta", 0.444, 0.1724, 0.84], ["O", 0.5641, 0.3588, 0.0445], ["Be", 0.3161, 0.7742, 0.8709], ["Be", 0.0873, 0.3213, 0.235], ["O", 0.9523, 0.9205, 0.1697], ["Ta", 0.1752, 0.7422, 0.2298], ["Be", 0.5173, 0.7552, 0.7331], ["O", 0.0645, 0.3298, 0.9515], ["O", 0.1427, 0.2511, 0.3296], ["O", 0.392, 0.809, 0.9752]]}, "run_times": ["r²SCAN and HSE06 on the channel's crystal in our DFT code (4 atoms): 11 s on 16 vCPUs (Intel Xeon).", "melt, quench and vibrations of the glass with PET-MAD, 6 runs (138 atoms): 2,430 to 3,084 s each on 4 vCPUs (AMD EPYC).", "r²SCAN relaxation of the glass in our DFT code, 6 runs (138 atoms): 204 to 614 s each on 16 vCPUs (Intel Xeon).", "levels of the glass in our DFT code, once with HSE06 and twice with dielectric-dependent PBE0, 6 runs (138 atoms): 223 to 727 s each on 16 vCPUs (AMD EPYC, Intel Xeon).", "melt and quench of the insulator on the channel with PET-MAD, 10 runs (315 atoms): 1,153 to 2,003 s each on 16 vCPUs (AMD EPYC, Intel Xeon).", "r²SCAN relaxation of the stack in our DFT code, 10 runs (405 atoms): 455 to 844 s each on 16 vCPUs (Intel Xeon)."]}